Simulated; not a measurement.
{"formula": "ThBrCl3", "space_group": "Cmcm", "property": "band gap", "method": {"name": "HSE06, without phonons or spin–orbit coupling, but for the values that name the coupling", "program": "dft"}, "notes": ["HSE06's band edges were sought on its k-mesh, at points where the ground state's bands lie at or near their edges, and where its own levels pointed to a narrower gap. So a place that symmetry doesn't fix is usually taken from those bands, and is only rough.", "The change that spin–orbit coupling makes to the gap is from HSE06 made self-consistent with it.", "Coordinates of k are in the reciprocal axes of the conventional cell."], "caution": "The crystal's structure or ground state is in some doubt; see the notes after the results.", "structure": {"cell": {"a": 5.527, "b": 13.83, "c": 8.603}, "sites": [["Th", "4c", 0, 0.06, 0.25], ["Br", "4c", 0, 0.2575, 0.25], ["Cl", "4c", 0, 0.546, 0.25], ["Cl", "8f", 0, 0.1081, 0.5641]], "relaxed_in": "r²SCAN+rVV10", "starting_structure": "a calculated one from the Alexandria database"}, "values": {"band_gap_eV": 4.22, "gap_type": "indirect", "valence_top_at": "near k = (0.5, 0.5, 0.33)", "conduction_bottom_at": "near k = (0, 1, 0.33)", "least_direct_gap_eV": 4.3, "least_direct_gap_at": "near k = (0, 1, 0.33)", "band_gap_with_spin_orbit_eV": 4.17, "least_direct_gap_with_spin_orbit_eV": 4.25}, "ground_state": {"method": "r²SCAN+rVV10", "program": "dft", "energy_above_hull_meV_per_atom": 116, "band_gap_eV": 3.52, "band_gap_with_spin_orbit_eV": 3.46, "magnetic_order": "none"}, "notes_on_the_results": {"notes": ["The remaining notes are on the crystal's structure and ground state.", "The crystal's relaxation moved far from the starting structure."], "on_the_method": {"known_error": "In our tests on ten ionic halides to which it gave 4 to 6 eV, HSE06 was 1.1 to 2.6 eV narrower than the measured band gap."}}, "run_times": {"this_property": ["HSE06 single point with band energies, 2 runs (10 atoms): 14 s (12 k-points, bands at 3 k-points) and 20 s (32 k-points, bands at 7 k-points) on 16 vCPUs (Intel Xeon).", "HSE06+SOC single point with band energies (10 atoms, 12 k-points, bands at 3 k-points): 62 s on 16 vCPUs (Intel Xeon).", "Together these used 26 vCPU-minutes."]}}